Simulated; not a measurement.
{"material": "amorphous SiO₂/largely crystalline HfO₂ with an oxide layer of 50% Be and 50% Mg", "family": "dipole layers between amorphous silica and largely crystalline hafnia", "design": {"dopant": "Mg", "codopant": "Be", "share": 50}, "added_cations_1e14_per_cm2": {"Be": 3.63, "Mg": 3.63}, "method": "Learned potentials made this structure. NEP89 quenched the two films, and PET-MAD relaxed them, and then, with every mass set to 25 u, melted the middle of the stack at 5000 K, held it at 3200 K for 4.5 ps, cooled it to 1400 K in 9 ps and then to 100 K, and relaxed it. r²SCAN at 500 eV (PAW, Γ point, dipole correction) then relaxed it for up to 12 steps, towards 0.12 eV/Å. Atoms tagged 0 stayed where the potentials put them, and those tagged 2 moved as one body. The undoped stacks' and crystalline oxides' values were calculated beforehand in the DFT code, with the same PAW files. A threshold shift is the vacuum step of a blank, which is the same stack with a layer of HfO₂, less this stack's.", "check_against_measurements": "This method missed its check: for six elements, differences between mean shifts were 0.32 V off, where 0.25 was allowed and predicting no change gives 0.44. That supports a large change's direction, and not its size. The other quantities are unchecked. No measured shift was compared for Be.", "limits": "There is no silicon channel, gate metal or fixed charge, and the layer was put at the interface by hand. The potentials have no explicit long-range electrostatics. PET-MAD's energies favour large dipoles more than r²SCAN's do, so it probably exaggerates differences between layers. The slab's free faces can set its gap. The melt's height is fixed by an assumed volume for each oxide, which the added thickness mostly repeats.", "note": "This is one small glass. Its step scatters from glass to glass by 0.6 to 1.2 V, depending on the layer, so only the mean of many is a prediction. A state's shares are as the DFT code divides it among the atoms, and another division would give other shares.", "zero_of_the_shifts": "The blank only adds HfO₂ to HfO₂, which should shift nothing, yet its vacuum step lies 0.26 ± 0.05 V from that of the stack with no layer, for an unknown cause. So the zero of these shifts is unsure by about that much, and those from the blank were mostly more negative than the measured ones. This layer's mean shift is negative from the blank and positive from the stack with no layer, so the calculation doesn't show which way it moves a threshold.", "threshold_shift_of_all_cells_V": {"mean": -0.134, "standard_error": 0.073, "cells": 125, "mean_from_the_stack_with_no_layer": 0.137}, "r2SCAN": {"vacuum_step_hafnia_less_silica_eV": -0.674, "slab_gap_eV": 4.112, "highest_filled_state_shares": {"O": 0.96, "Si": 0.0, "Hf": 0.04, "Mg": 0.0, "Be": 0.0}, "lowest_empty_state_shares": {"O": 0.51, "Si": 0.01, "Hf": 0.45, "Mg": 0.02, "Be": 0.01}, "threshold_shift_V": -0.21, "largest_force_left_eV_per_angstrom": 0.051, "dopants": {"Be": {"effective_coordination_number": 3.29, "oxygen_bond_angstrom": 1.576, "share_of_its_oxygens_on_Si": 0.43, "share_of_its_oxygens_on_Hf": 0.57}, "Mg": {"effective_coordination_number": 3.99, "oxygen_bond_angstrom": 2.01, "share_of_its_oxygens_on_Si": 0.47, "share_of_its_oxygens_on_Hf": 0.67}}, "Si_O_Si_bridges": 42, "oxygens_on_one_Si": 12, "O_O_bonds": 0}, "structure_from_the_learned_potentials": {"cell_angstrom": [10.5, 10.5, 28.0], "elements": "O Si O O O O Si O O O Si O O Si O O Si Si Si O O Si O O O Si Si O Si O O O Si O O Si Si O O Si O Si O Si O O O O Si Si O O Si O O Si O O Si O O O O O O O Si O O O Si O O O Hf O O O O O Hf O O Hf O O Hf O O O Hf O O O Hf O O O Hf O Hf O O O O O O O O O O O Hf O O Hf Hf Hf O O Hf O O Hf Hf Hf Hf Hf Hf Hf O O O Hf Hf Hf O O O O O O Hf O O Mg Be Be O Be O Be O O Mg O O Mg Mg O", "tags": "0100100010110011011101001011001101001001100010000001001000010111011011111122122211121122122121122121112221121222221121222221212221111111211112121111111111111111", "positions_angstrom": [[7.891, 5.193, 6.494], [9.326, 1.342, 10.708], [6.822, 0.282, 8.224], [1.609, 0.13, 8.175], [1.887, 2.057, 10.353], [0.536, 1.276, 6.053], [8.693, 3.921, 7.159], [8.406, 7.182, 8.196], [3.811, 9.065, 11.895], [0.491, 7.145, 8.088], [8.419, 5.033, 10.078], [7.909, 1.735, 10.029], [2.058, 3.404, 5.545], [9.74, 7.282, 9.134], [9.646, 6.107, 10.245], [6.691, 8.446, 10.002], [4.563, 2.6, 8.433], [2.454, 8.298, 11.506], [2.804, 3.457, 10.586], [7.023, 5.748, 9.699], [5.439, 8.671, 7.928], [10.179, 9.118, 11.552], [3.94, 5.146, 5.406], [1.858, 6.798, 5.815], [2.586, 4.919, 9.874], [4.308, 0.776, 6.104], [6.224, 6.937, 10.416], [1.29, 9.486, 11.558], [6.03, 9.64, 9.078], [7.02, 7.79, 6.022], [6.243, 9.844, 12.705], [4.302, 1.084, 12.704], [7.302, 1.797, 8.49], [9.85, 8.598, 10.051], [4.41, 7.724, 5.66], [0.564, 7.515, 6.492], [6.476, 5.892, 13.295], [9.622, 7.086, 5.864], [4.414, 2.258, 5.356], [10.087, 3.044, 13.133], [9.314, 10.498, 11.654], [1.221, 1.483, 8.977], [6.127, 2.892, 8.531], [3.434, 6.524, 6.142], [2.863, 3.45, 12.183], [3.928, 3.719, 7.478], [5.436, 10.142, 5.747], [4.317, 1.161, 7.696], [8.194, 6.815, 6.615], [3.628, 3.622, 5.89], [8.135, 2.38, 7.206], [2.041, 7.143, 12.57], [0.884, 2.815, 6.474], [3.536, 6.479, 7.752], [10.205, 1.146, 9.369], [1.424, 10.497, 6.553], [8.848, 4.271, 8.719], [2.868, 0.084, 5.816], [5.616, 8.594, 6.311], [8.25, 4.226, 11.411], [0.703, 9.109, 6.234], [6.535, 6.811, 11.984], [8.537, 2.983, 13.678], [5.201, 10.477, 10.244], [10.112, 3.799, 6.385], [4.165, 2.844, 9.963], [3.276, 6.352, 9.373], [1.507, 2.741, 7.99], [4.693, 6.543, 10.114], [7.94, 5.88, 13.988], [4.951, 10.248, 11.877], [2.431, 7.6, 10.022], [3.906, 3.032, 14.923], [7.395, 6.428, 16.575], [10.044, 0.681, 21.115], [8.297, 10.064, 20.828], [10.177, 0.899, 18.959], [6.545, 9.742, 22.64], [8.295, 7.341, 20.636], [8.292, 2.091, 20.628], [0.631, 6.505, 17.079], [6.17, 4.278, 13.002], [6.618, 6.037, 19.027], [4.794, 8.595, 22.217], [8.654, 9.183, 17.688], [9.938, 3.482, 18.587], [1.293, 8.597, 22.221], [1.293, 4.818, 20.83], [4.454, 3.637, 17.501], [4.793, 10.066, 20.825], [8.293, 3.342, 22.214], [4.828, 9.344, 15.153], [8.294, 4.816, 20.828], [1.79, 4.524, 17.5], [7.943, 7.446, 18.446], [3.045, 2.05, 22.584], [3.048, 7.301, 22.593], [7.323, 8.909, 15.148], [6.544, 5.93, 21.119], [2.971, 1.469, 18.964], [10.393, 10.144, 17.275], [0.964, 8.382, 17.361], [4.792, 4.817, 20.829], [6.54, 7.302, 22.588], [6.543, 2.05, 22.582], [0.134, 4.581, 13.157], [1.017, 1.406, 16.768], [4.79, 7.342, 20.633], [6.519, 3.348, 18.962], [4.792, 2.091, 20.628], [10.04, 2.049, 22.587], [1.293, 10.066, 20.828], [3.043, 0.681, 21.113], [1.29, 7.344, 20.638], [7.595, 3.606, 16.696], [8.303, 2.421, 18.477], [8.295, 8.594, 22.219], [3.256, 4.591, 16.107], [3.042, 9.743, 22.641], [1.29, 2.094, 20.631], [4.792, 3.342, 22.214], [10.045, 9.741, 22.644], [10.041, 7.299, 22.596], [0.62, 6.376, 13.674], [10.043, 5.932, 21.122], [1.135, 2.464, 18.46], [1.292, 3.344, 22.216], [6.546, 0.679, 21.113], [3.042, 5.932, 21.121], [6.838, 10.314, 16.968], [1.826, 5.939, 15.271], [2.39, 0.537, 14.586], [6.644, 0.779, 18.866], [6.219, 4.774, 17.543], [5.636, 7.652, 15.843], [4.874, 2.003, 18.576], [6.543, 4.49, 22.642], [9.864, 6.832, 15.432], [6.197, 8.504, 17.66], [9.677, 6.398, 18.41], [10.328, 10.193, 15.287], [10.043, 4.489, 22.644], [4.243, 0.821, 15.073], [3.042, 4.49, 22.644], [5.35, 6.484, 14.25], [2.173, 1.505, 12.797], [7.65, 3.824, 12.697], [0.934, 0.941, 15.118], [4.89, 0.773, 16.99], [6.449, 9.898, 14.212], [6.475, 0.848, 14.978], [8.374, 6.226, 15.381], [8.46, 1.117, 16.871], [4.614, 5.996, 16.676], [4.57, 3.176, 13.044], [0.565, 2.075, 13.961], [10.074, 2.443, 11.617], [9.196, 8.805, 14.564], [7.855, 2.234, 15.328], [9.943, 8.131, 12.852]]}, "structure_after_r2SCAN": {"cell_angstrom": [10.5, 10.5, 28.0], "elements": "O Si O O O O Si O O O Si O O Si O O Si Si Si O O Si O O O Si Si O Si O O O Si O O Si Si O O Si O Si O Si O O O O Si Si O O Si O O Si O O Si O O O O O O O Si O O O Si O O O Hf O O O O O Hf O O Hf O O Hf O O O Hf O O O Hf O O O Hf O Hf O O O O O O O O O O O Hf O O Hf Hf Hf O O Hf O O Hf Hf Hf Hf Hf Hf Hf O O O Hf Hf Hf O O O O O O Hf O O Mg Be Be O Be O Be O O Mg O O Mg Mg O", "tags": "0100100010110011011101001011001101001001100010000001001000010111011011111122122211121122122121122121112221121222221121222221212221111111211112121111111111111111", "positions_angstrom": [[7.891, 5.193, 6.494], [9.309, 1.406, 10.667], [6.822, 0.282, 8.224], [1.609, 0.13, 8.175], [1.879, 2.054, 10.348], [0.536, 1.276, 6.053], [8.693, 3.921, 7.159], [8.406, 7.182, 8.196], [3.718, 9.089, 11.828], [0.491, 7.145, 8.088], [8.363, 5.068, 10.033], [7.882, 1.767, 10.021], [2.058, 3.404, 5.545], [9.74, 7.282, 9.134], [9.607, 6.122, 10.25], [6.685, 8.466, 10.004], [4.563, 2.6, 8.433], [2.355, 8.338, 11.451], [2.745, 3.508, 10.524], [6.97, 5.777, 9.622], [5.439, 8.671, 7.928], [10.1, 9.186, 11.481], [3.94, 5.146, 5.406], [1.858, 6.798, 5.815], [2.519, 4.954, 9.796], [4.308, 0.776, 6.104], [6.18, 6.956, 10.373], [1.205, 9.532, 11.476], [6.03, 9.64, 9.078], [7.02, 7.79, 6.022], [6.133, 9.964, 12.575], [4.117, 1.14, 12.566], [7.302, 1.797, 8.49], [9.783, 8.636, 9.993], [4.41, 7.724, 5.66], [0.564, 7.515, 6.492], [6.341, 5.877, 13.212], [9.622, 7.086, 5.864], [4.414, 2.258, 5.356], [9.937, 3.153, 13.048], [9.271, 10.575, 11.61], [1.221, 1.483, 8.977], [6.127, 2.892, 8.531], [3.434, 6.524, 6.142], [2.732, 3.561, 12.113], [3.928, 3.719, 7.478], [5.436, 10.142, 5.747], [4.317, 1.161, 7.696], [8.194, 6.815, 6.615], [3.628, 3.622, 5.89], [8.135, 2.38, 7.206], [1.879, 7.198, 12.498], [0.884, 2.815, 6.474], [3.536, 6.479, 7.752], [10.189, 1.179, 9.334], [1.424, 10.497, 6.553], [8.848, 4.271, 8.719], [2.868, 0.084, 5.816], [5.616, 8.594, 6.311], [8.161, 4.235, 11.335], [0.703, 9.109, 6.234], [6.503, 6.82, 11.93], [8.381, 2.97, 13.53], [5.104, 10.488, 10.15], [10.112, 3.799, 6.385], [4.128, 2.894, 9.948], [3.233, 6.385, 9.354], [1.507, 2.741, 7.99], [4.639, 6.574, 10.116], [7.783, 5.839, 13.927], [4.811, 10.311, 11.779], [2.376, 7.635, 9.97], [3.661, 3.094, 14.772], [7.118, 6.554, 16.412], [9.685, 0.913, 20.89], [7.937, 10.297, 20.604], [9.814, 1.116, 18.755], [6.185, 9.975, 22.415], [7.936, 7.573, 20.411], [7.933, 2.324, 20.404], [0.361, 6.696, 16.958], [6.037, 4.273, 12.874], [6.267, 6.221, 18.812], [4.434, 8.828, 21.992], [8.332, 9.342, 17.536], [9.599, 3.679, 18.316], [0.934, 8.829, 21.996], [0.933, 5.051, 20.606], [4.138, 3.771, 17.307], [4.434, 10.298, 20.601], [7.934, 3.574, 21.99], [4.596, 9.427, 14.871], [7.935, 5.048, 20.604], [1.508, 4.605, 17.328], [7.633, 7.596, 18.258], [2.686, 2.282, 22.36], [2.689, 7.533, 22.368], [7.069, 8.991, 14.994], [6.184, 6.162, 20.895], [2.629, 1.643, 18.754], [10.061, 10.338, 17.1], [0.647, 8.573, 17.196], [4.432, 5.05, 20.605], [6.181, 7.534, 22.363], [6.183, 2.282, 22.358], [-0.07, 4.698, 13.086], [0.739, 1.54, 16.59], [4.43, 7.575, 20.408], [6.186, 3.511, 18.766], [4.432, 2.324, 20.404], [9.681, 2.281, 22.363], [0.934, 10.299, 20.603], [2.684, 0.913, 20.889], [0.931, 7.577, 20.414], [7.254, 3.724, 16.487], [7.987, 2.595, 18.264], [7.936, 8.827, 21.994], [2.965, 4.693, 15.924], [2.683, 9.975, 22.416], [0.931, 2.326, 20.406], [4.433, 3.574, 21.99], [9.686, 9.974, 22.419], [9.682, 7.532, 22.372], [0.396, 6.499, 13.578], [9.684, 6.164, 20.898], [0.812, 2.671, 18.248], [0.932, 3.577, 21.992], [6.186, 0.911, 20.888], [2.683, 6.165, 20.897], [6.546, 10.447, 16.818], [1.567, 6.114, 15.178], [2.129, 0.574, 14.41], [6.323, 0.956, 18.656], [5.899, 4.912, 17.358], [5.366, 7.756, 15.646], [4.533, 2.142, 18.364], [6.183, 4.723, 22.418], [9.604, 6.987, 15.321], [5.873, 8.634, 17.445], [9.39, 6.573, 18.269], [10.042, 10.339, 15.112], [9.684, 4.722, 22.42], [3.964, 0.896, 14.921], [2.682, 4.723, 22.42], [5.171, 6.469, 14.108], [1.98, 1.638, 12.67], [7.496, 3.808, 12.569], [0.696, 1.044, 14.972], [4.546, 0.838, 16.828], [6.174, 9.975, 14.096], [6.192, 0.944, 14.846], [8.152, 6.319, 15.288], [8.181, 1.242, 16.686], [4.29, 6.128, 16.484], [4.429, 3.208, 12.945], [0.431, 2.24, 13.899], [10.063, 2.531, 11.536], [8.936, 8.924, 14.417], [7.569, 2.335, 15.156], [9.785, 8.206, 12.758]]}, "run_times": ["melt and quench of 2 cells with the learned potential PET-MAD, 64 runs (160 atoms): 2,148 to 7,943 s each on 4 vCPUs (AMD EPYC, Intel Xeon).", "r²SCAN relaxation, 126 runs (160 atoms): 101 to 791 s each on 16 vCPUs (AMD EPYC, Intel Xeon).", "HSE06 single point, 4 runs (160 atoms): 426 to 880 s each on 16 vCPUs (AMD EPYC, Intel Xeon)."]}